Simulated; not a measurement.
{"formula": "SrSn3O4", "space_group": "P-62c", "property": "second-order optical susceptibility", "method": {"name": "r²SCAN perturbation theory to third order, for the electrons at low frequency with the ions held", "program": "The DFT code, with our own scripts for the figures over directions", "known_error": "In our tests on 17 crystals with gaps over 1.5 eV in r²SCAN, a main entry was typically 15% from the one measured with infrared light and at worst 3 times it, in NaNO₂, and small entries were far rougher."}, "notes": ["The response has local fields but no excitons, and keeps r²SCAN's own gap, which is about 2.0 eV on its k-mesh, though a mesh can miss the band edges.", "d is half of χ⁽²⁾, in Voigt's notation with x along a and z along c. Symmetry, and Kleinman's at low frequency, gives the entries that aren't listed, and all change sign in the inverted crystal.", "A powder's d is Kurtz and Perry's root mean square over orientations, which ignores phase matching. The largest d is a size, without its sign.", "The values leave out spin–orbit coupling.", "The remaining notes are on the crystal's structure and ground state.", "The gap in r²SCAN is typically 20 to 30% too narrow, by our tests."], "caution": "Some of these results are doubtful; see the notes after them.", "values": {"powder_d_pm_per_V": 4.06, "largest_d_with_pump_and_harmonic_polarised_alike_pm_per_V": 5.89, "light_polarised_for_that_d": "along a", "d_pm_per_V": {"d11": -5.89}, "refractive_indices_for_light_polarised": {"across c": 2.371, "along c": 2.464}, "miller_ratio_pm_per_V": 0.037}, "structure": {"cell": {"a": 7.501, "c": 5.97}, "sites": [["Sr", "2c", "1/3", "2/3", 0.25], ["Sn", "6h", 0.3423, 0.1632, 0.25], ["O", "2d", "2/3", "1/3", 0.25], ["O", "6g", 0.3898, 0, 0]], "relaxed_in": "r²SCAN", "starting_structure": "a calculated one, made by putting other elements into a structure from the Materials Project or the Crystallography Open Database and relaxing it with the learned potential PET-OMat"}, "ground_state": {"method": "r²SCAN", "program": "dft", "energy_above_hull_meV_per_atom": 72, "magnetic_order": "none"}, "notes_on_the_results": {"notes": ["Miller's ratio is the powder's d over the cube of the mean linear susceptibility. The run bounds its own numerical error at 0.01 pm/V in an entry of d.", "A vibration at Γ is imaginary, at 97i cm⁻¹, so in r²SCAN the crystal would distort, unless zero-point motion or heat holds it. The values are for the structure as it stands."]}, "run_times": {"this_property": ["r²SCAN DFPT Raman tensors and χ⁽²⁾ with their ground state (16 atoms, 36 k-points, 150-point k-mesh for the density and further k-points of its own for the field's response): 2.8 min on 16 vCPUs (AMD EPYC)."]}}